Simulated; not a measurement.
{"formula": "Sr2Pb2HoCu3O8", "space_group": "P2_1/c", "property": "orbital make-up of the electronic states", "method": {"name": "r²SCAN+U (U = 3 eV on Cu), with Löwdin's projections of the states", "program": "our DFT code", "known_error": "In our tests on eleven compounds of Cr to Ni, VASP's U, which acts on other orbitals than our DFT code's, gave the d states 1 to 9 points more of the valence edge, in one made the lowest empty state another band's, and moved the d states' centre up by up to 0.4 eV and the anion's p down by up to 0.6 in the five where those were compared, while another choice of orbitals often changes a share by 10 to 60% of itself."}, "notes": ["Our DFT code projects the states on free atoms' orbitals, made orthogonal by Löwdin's method, and our own script averages over energy, so counts and shares are approximate.", "A shell's centre is the mean energy of the middle 80% of its filled states, over all its element's atoms, and its marks are the means around their 10% and 90% points. Its count includes its share of the bonds, so a formally empty shell has one too.", "What a shell has below the lowest energy that is counted, as in the 2s bands of N, O and F, is left out, so its count can be short.", "Energies are from the valence-band top, and states are counted down to −12 eV, or −17 for Pb 6s. A shell may have gaps between its marks, so its centre is a mean and needn't be a level. Weight in a distant band can pull a mark far out, and the centre too.", "The U lowers the filled states of the shell that it acts on and raises the empty ones, so these figures depend on its size.", "The shares of the highest filled and the lowest empty state are means over any states that are degenerate with them. Those within 0.3 eV can differ, since a flatter band nearby can outweigh that state.", "The rest of the states lies in shells that aren't named, such as most elements' outer s, or in no orbital, as between the atoms. Most metals' empty p shells aren't projected on, so their neighbours' counts and shares take in part of that weight.", "The empty d shell of Sr is projected on for the shares, and not for the counts.", "The d shells of Sr and Ho are wide enough to take in part of the neighbours' states, so their weight in the filled states can be too high.", "These states are calculated without spin–orbit coupling, which would split Pb 6p.", "The remaining notes are on the crystal's structure and ground state.", "Ho is calculated as trivalent, with its 4f electrons held in the core, so their moment and levels are left out. Its PAW file is pslibrary's, regenerated with an added f projector that was set by agreement with VASP.", "VASP's runs for spin–orbit coupling didn't start from the ground state's filling of the orbitals, and with a U they may have ended in others.", "In our tests on ten oxides and oxychlorides of divalent Cu, the gap in r²SCAN with a U missed measured ones by 0.4 eV on average, and was from 1.0 too narrow to 0.4 too wide.", "The ground state's values with spin–orbit coupling are our DFT code's without it, plus the changes that VASP finds in r²SCAN+U, since our DFT code can't add it with our PAW files that hold 4f electrons in the core.", "r²SCAN+U can choose the wrong magnetic order, or give one to a crystal that really has none.", "Where Cu is beyond divalent, the gap and the moments can be false: r²SCAN with a U gave both to LaCuO₃, whose films are paramagnetic metals (Wang et al., arXiv:2504.07369, 2025)."], "caution": "The crystal's structure or ground state is in some doubt; see the notes after the results.", "structure": {"cell": {"a": 15.731, "b": 5.421, "c": 5.381, "beta": 90.47}, "sites": [["Sr", "4e", 0.219, 0.0009, 0.0063], ["Pb", "4e", 0.3871, 0.0063, 0.4945], ["Ho", "2a", 0, 0, 0], ["Cu", "2b", 0.5, 0, 0], ["Cu", "4e", 0.1039, 0.5005, 0.0026], ["O", "4e", 0.0897, 0.7501, 0.2522], ["O", "4e", 0.0916, 0.25, 0.2522], ["O", "4e", 0.2498, 0.5091, 0.0065], ["O", "4e", 0.3847, 0.0708, 0.0549]], "relaxed_in": "r²SCAN+U (U = 3 eV on Cu)", "starting_structure": "a calculated one from the Open Quantum Materials Database"}, "values": {"filled_shells": {"Pb 6s": {"electrons_per_atom": 1.7, "centre_eV": -6.38, "lower_mark_eV": -8.2, "upper_mark_eV": -0.8}, "Pb 6p": {"electrons_per_atom": 1.3, "centre_eV": -3.17, "lower_mark_eV": -5.6, "upper_mark_eV": -0.9}, "Ho 5d": {"electrons_per_atom": 1.2, "centre_eV": -3.67, "lower_mark_eV": -5.9, "upper_mark_eV": -1.7}, "Cu 3d": {"electrons_per_atom": 9.4, "centre_eV": -3.38, "lower_mark_eV": -5.5, "upper_mark_eV": -1.3}, "O 2p": {"electrons_per_atom": 5.1, "centre_eV": -2.81, "lower_mark_eV": -5.5, "upper_mark_eV": -1.0}}, "shares_within_0.3_eV_of_the_valence_band_top_percent": {"O 2p": 55, "Cu 3d": 22, "Pb 6s": 12, "Pb 6p": 6, "the rest": 4}, "shares_within_0.3_eV_of_the_conduction_band_bottom_percent": {"Cu 3d": 66, "O 2p": 19, "Ho 5d": 1, "Pb 6p": 1, "the rest": 14}, "shares_of_the_highest_filled_state_percent": {"O 2p": 53, "Pb 6s": 23, "Cu 3d": 12, "Pb 6p": 10, "the rest": 3}, "shares_of_the_lowest_empty_state_percent": {"Cu 3d": 69, "O 2p": 14, "Pb 6p": 1, "Ho 5d": 1, "the rest": 16}}, "ground_state": {"method": "r²SCAN+U", "program": "our DFT code", "energy_above_hull_meV_per_atom": 5, "magnetic_order_without_4f_moments": "antiferromagnetic"}, "notes_on_the_results": {"notes": ["The remaining notes are on the crystal's structure and ground state.", "The electrons with a U may settle in several states, and this is the lowest that a search found in this cell."]}, "run_times": {"this_property": ["Our DFT code, r²SCAN+U single point with density of states, 2 runs (32 atoms, 75 k-points, 440-point k-mesh for the density of states, spin-polarised): 16 to 18 min each on 16 vCPUs (AMD EPYC).", "Of these, the runs added for the analysis of the shells (methods run: r²SCAN+U) used 4.8 vCPU-hours.", "Of these, the runs added for the analysis of the band edges (methods run: r²SCAN+U) used 4.2 vCPU-hours.", "A calculation may also rest on runs that weren't added for it."]}}